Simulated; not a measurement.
{"formula": "Hf2TiS6", "space_group": "C2/m", "property": "surface energy and band edges", "of": {"face": "(2 0 -1)", "termination": "3 S, with Hf2Ti at 1.43 Å beneath it as cut"}, "method": {"name": "r²SCAN+rVV10 on a slab, with HSE06 for the band edges that are marked so", "program": "dft", "known_error": "In our tests on ten faces, ionisation energies were on average 0.4 eV off in HSE06 and 0.8 in r²SCAN, and up to 1.1 and 1.7 too low (MgO), and seven faces' affinities 0.3 and 0.4 eV off on average, and up to 0.9 and 1.2; the surface energy is untested."}, "notes": ["Layers, chains or molecules can stay where the learned potential left them, with forces under the limit, so the outer atoms' moves are unsure.", "The cut breaks no bond between nearest neighbours.", "The slab is bare and stoichiometric. A learned potential (PET-OMat) chose its cut and starting positions, from which r²SCAN+rVV10 relaxed it, with its middle held. A reconstruction may have been missed.", "The values leave out spin–orbit coupling."], "caution": "The crystal's structure or ground state is in some doubt; see the notes after the results.", "structure": {"cell": {"a": 13.21, "b": 3.564, "c": 8.495, "beta": 105.65}, "sites": [["Hf", "4i", 0.3342, 0, 0.6719], ["Ti", "2a", 0, 0, 0], ["S", "4i", 0.0262, 0, 0.2949], ["S", "4i", 0.306, 0, 0.3623], ["S", "4i", 0.3689, 0, 0.9778]], "relaxed_in": "r²SCAN+rVV10", "starting_structure": "a calculated one from the Alexandria database", "slab": {"atoms": 36, "thickness_A": 23.4, "surface_cell": {"a": 3.56, "b": 9.42, "gamma": 79.1}}}, "values": {"surface_energy_J_per_m2": 0.16, "cleavage_energy_meV_per_A2": 20.4, "ionisation_energy_eV": 6.43, "electron_affinity_eV": 5.72, "ionisation_energy_hse06_eV": 6.73, "electron_affinity_hse06_eV": 5.42, "gap_at_face_eV": 0.7, "tensile_surface_stress_averaged_over_directions_N_per_m": 0.0, "outer_atoms_move_out_from_slab_middle_A": {"S": 0.01}}, "ground_state": {"method": "r²SCAN+rVV10", "program": "dft", "energy_above_hull_meV_per_atom": 14, "magnetic_order": "none"}, "notes_on_the_results": {"notes": ["The remaining notes are on the crystal's structure and ground state.", "At its size, the gap in r²SCAN+rVV10 is typically 20 to 40% too narrow, by our tests, and can be under half the real one."]}, "run_times": {"this_property": ["The learned potential PET-OMat, first guess at the structure, which DFT may not use (9 atoms): 8 s on 4 vCPUs (Intel Xeon).", "The learned potential PET-OMat, screening and relaxations of candidate slabs (at most 128 atoms, 15 faces): 3.9 min on 16 vCPUs (AMD EPYC).", "r²SCAN+rVV10 relaxation in a fixed cell, 2 runs (21 k-points, cell with vacuum): 38 s (36 atoms, 2 steps) and 57 s (27 atoms, 5 steps) on 16 vCPUs (Intel Xeon).", "r²SCAN+rVV10 single point, 2 runs (24 k-points, cell with vacuum): 17 s (27 atoms) and 28 s (36 atoms) on 16 vCPUs (Intel Xeon).", "r²SCAN+rVV10 single point, 2 runs: 29 s (9 atoms, 144 k-points) and 40 s (27 atoms, 10 k-points, cell with vacuum) on 4 vCPUs (Intel Xeon).", "r²SCAN+rVV10 single point with band energies (36 atoms, 24 k-points, bands at 25 k-points, cell with vacuum): 71 s on 16 vCPUs (Intel Xeon).", "r²SCAN+rVV10 single point with band energies, 2 runs (9 atoms, bands at 1 k-point): 16 s (96 k-points) and 19 s (135 k-points) on 4 vCPUs (Intel Xeon).", "HSE06 single point with band energies (9 atoms, 96 k-points, bands at 8 k-points): 31 s on 16 vCPUs (AMD EPYC).", "HSE06 single point (27 atoms, 10 k-points, cell with vacuum): 60 s on 16 vCPUs (Intel Xeon).", "Together these used 2.5 vCPU-hours."]}}